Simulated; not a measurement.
{"formula": "MnFeTe4", "space_group": "P2/m", "property": "relaxed structure and formation energy", "method": {"name": "r²SCAN+rVV10", "program": "dft", "known_error": "On layered crystals in our tests, it missed measured formation enthalpies by 0.08 eV per atom and volumes by 1.9% on average. Its competing phases and elements may have used any of our builds. Put on one zero, their energies agreed within 0.13 meV per atom in nine of ten, but about one magnetic run in fifty ended in another state."}, "notes": ["A learned potential took the relaxation's first steps, and DFT finished it. No distortion of lower symmetry was looked for, except any that an order of spins or orbitals brings, so the crystal may be unstable against one.", "The values with spin–orbit coupling rest on a further run, with no atom moved and the spins started along c. All the others leave it out.", "The hull is built from a list of measured and predicted phases of these elements, in the same method. Most of those were relaxed by a learned potential and then loosely by DFT, which in a few left the potential's cell as it was.", "In our tests the cohesive energies of 22 transition metals missed by 0.4 eV per atom on average, and a compound carries its elements' errors in proportion.", "The states at the Fermi level are averaged over about 0.1 eV.", "A label such as Te1 counts that element's sites, in the structure's order.", "Our list of phases has no other structure of this formula, so none was compared.", "r²SCAN+rVV10 can give a metal moments that are too large, or that the real one lacks, and can choose the wrong order."], "structure": {"cell": {"a": 5.813, "b": 3.948, "c": 6.649, "beta": 89.67}, "sites": [["Mn", "1a", 0, 0, 0], ["Fe", "1f", 0, 0.5, 0.5], ["Te", "2m", 0.2464, 0, 0.342], ["Te", "2n", 0.2582, 0.5, 0.8301]], "relaxed_in": "r²SCAN+rVV10", "before_relaxation": {"source": "a calculated one from the Alexandria database", "space_group": "P2/m", "cell": {"a": 5.988, "b": 3.8, "c": 6.518, "beta": 90.1}, "sites": [["Mn", "1a", 0, 0, 0], ["Fe", "1f", 0, 0.5, 0.5], ["Te", "2m", 0.2406, 0, 0.3461], ["Te", "2n", 0.2491, 0.5, 0.827]]}}, "values": {"formation_energy_eV_per_atom": -0.209, "energy_above_hull_meV_per_atom": 48, "cohesive_energy_eV_per_atom": 3.28, "band_gap_eV": 0.0, "states_at_fermi_level_per_eV_per_atom": 0.47, "unenhanced_sommerfeld_coefficient_mJ_per_K2_per_mol_of_atoms": 1.1, "density_g_per_cm3": 6.76, "volume_Å3_per_atom": 25.43, "magnetic_order": "ferromagnetic", "kind_of_order_is_decided_in_this_method": true, "net_moment_μB_per_formula_unit": 5.43, "formation_energy_with_spin_orbit_eV_per_atom": -0.204, "band_gap_with_spin_orbit_eV": 0.0, "states_at_fermi_level_with_spin_orbit_per_eV_per_atom": 0.56, "dimensions_of_bonding": 2, "is_polar": false, "nearest_neighbours_Å": {"Fe–Te": 2.65, "Mn–Te": 2.69}, "neighbours": {"Mn": "6 Te (2 at 2.69 and 4 at 2.72 Å) [MnTe₆ octahedron, angles 87 to 93°]", "Fe": "6 Te (4 at 2.65 and 2 at 2.67 Å) [FeTe₆ octahedron, angles 84 to 96°]", "Te1": "2 Fe at 2.65 Å and 1 Mn at 2.69 Å", "Te2": "1 Fe at 2.67 Å and 2 Mn at 2.72 Å"}, "shortest_distances_of_other_pairs_Å": {"Mn–Fe": 3.87, "Mn–Mn": 3.95, "Fe–Fe": 3.95}, "lowest_mixture_of_other_formulas": [{"formula": "FeTe2", "space_group": "Pnnm", "share_of_atoms": 0.5, "formation_energy_eV_per_atom": -0.103, "structure_is_from": "the Materials Project"}, {"formula": "MnTe2", "space_group": "P-3m1", "share_of_atoms": 0.5, "formation_energy_eV_per_atom": -0.41, "structure_is_by_analogy": true}], "energy_above_that_mixture_meV_per_atom": 48}, "notes_on_the_results": {"notes": ["Through its 6 Te, Mn shares edges with 2 Mn and 4 Fe. Through its 6 Te, Fe shares edges with 4 Mn and 2 Fe.", "The strongest bonds, judged by their lengths, form layers, and the shortest contact between those is Te–Te at 3.62 Å.", "The formation energy is relative to antiferromagnetic δ-Mn (lower in r²SCAN+rVV10 than its usual form), ferromagnetic bcc Fe and trigonal Te.", "The MnTe₂ in the mixture lies 5 meV per atom below a measured form, which is in space group Pa-3 (COD 1011352)."]}, "run_times": {"relaxation_and_ground_state": ["The learned potential PET-OMat, first guess at the structure, which DFT may not use (6 atoms): 9 s on 4 vCPUs (AMD EPYC).", "r²SCAN+rVV10 single point (6 atoms, 60 k-points, spin-polarised): 11 s on 4 vCPUs (AMD EPYC).", "r²SCAN+rVV10 single point, 22 runs (spin-polarised, light settings): from 10 s (6 atoms, 280 k-points) to 55 s (24 atoms, 72 k-points) on 16 vCPUs (AMD EPYC), summing to 7.8 min.", "r²SCAN+rVV10 relaxation, 5 runs (spin-polarised): from 38 s (6 atoms, 280 k-points, 9 steps) to 61 s (12 atoms, 150 k-points, 8 steps) on 16 vCPUs (AMD EPYC), summing to 4.2 min.", "r²SCAN+rVV10 relaxation, 2 runs (12 atoms, spin-polarised): 17 min (7×7×7 k-mesh, 6 steps) and 24 min (150 k-points, 15 steps) on 32 vCPUs (AMD EPYC).", "r²SCAN+rVV10 single point (12 atoms, 294 k-points, spin-polarised): 8.5 min on 16 vCPUs (AMD EPYC).", "r²SCAN+rVV10 single point with band energies (6 atoms, 588 k-points, bands at 395 k-points, spin-polarised): 36 s on 16 vCPUs (AMD EPYC).", "r²SCAN+rVV10 single point with density of states (6 atoms, 128 k-points, 1,024-point k-mesh for the density of states, spin-polarised): 19 s on 16 vCPUs (AMD EPYC).", "r²SCAN+rVV10+SOC single point with density of states (6 atoms, 128 k-points, 1,024-point k-mesh for the density of states): 44 s on 16 vCPUs (AMD EPYC).", "Together these used 28 vCPU-hours."]}}